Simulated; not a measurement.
{"formula": "CuAuZn2", "space_group": "Pmmn", "property": "Mössbauer parameters", "of": {"nucleus": "197Au"}, "method": {"name": "r²SCAN", "program": "dft", "known_error": "Those of linear gold(I) were 11 to 38% too small, and those of square-planar gold(III) up to 1.9 mm/s off, most of all where the measured one is near zero."}, "notes": ["Spin–orbit coupling is left out, which can move the gradients at and beside Au. In our tests it moved some heavy elements' by next to nothing, and Bi's in Bi₂Se₃ by over half.", "The line was fitted to shifts from −1.47 to +2.45 mm/s, so one outside that range may be further off."], "values": {"sites": {"Au": {"isomer_shift_mm_per_s": null, "quadrupole_splitting_mm_per_s": -0.27, "Vzz_1e21_V_per_m2": -2.53, "asymmetry": 0.05, "Vzz_axis": "along b (towards a neighbouring Cu)"}}}, "structure": {"origin_choice": 2, "cell": {"a": 4.404, "b": 5.594, "c": 4.577}, "sites": [["Cu", "2a", 0.25, 0.25, 0.192], ["Au", "2b", 0.25, 0.75, 0.1836], ["Zn", "4e", 0.25, 0.5007, 0.6869]], "relaxed_in": "r²SCAN", "starting_structure": "a calculated one from the Alexandria database"}, "ground_state": {"method": "r²SCAN", "program": "dft", "energy_above_hull_meV_per_atom": 6, "magnetic_order": "none"}, "notes_on_the_results": {"notes": ["The parameters are for atoms at rest. Velocities are for the γ ray of 77.3 keV. The splitting has the sign of eQVzz, for the ground level's tabulated quadrupole moment Q of +547 mb (Stone, IAEA, INDC(NDS)-0833, 2021).", "At Au the isomer shift comes out as +2.90 mm/s.", "At Au, a coarser mesh of k-points changes the quadrupole splitting by 0.02 mm/s.", "By Löwdin's projections in the DFT code, Au's d orbitals hold 9.76 electrons, and dxy + dx²−y² − (dxz + dyz)/2 − dz² is 0.00, with z along the axis of Vzz. These counts move charge from anions to cations, so they compare only between sites with like neighbours, and to about 0.03 electron. A positive imbalance makes Vzz more positive, but uneven p orbitals, which aren't counted, often outweigh it.", "The isomer shift is against a source in Pt, from the density at the nucleus by a straight line that is fitted to the measured shifts of 12 sites. It misses those by nearly a fifth of their range, so the shift isn't given as a value.", "The remaining notes are on the crystal's structure and ground state.", "The crystal lies 6 meV per atom above another structure of this formula, one from Alexandria in space group I-4m2."]}, "run_times": {"this_property": ["r²SCAN single point with electric field gradients (8 atoms, 3,380 k-points): 3.1 min on 4 vCPUs (Intel Xeon).", "r²SCAN single point with electric field gradients on a coarser k-mesh as a check (8 atoms, 1,600 k-points): 37 s on 4 vCPUs (Intel Xeon).", "r²SCAN single point (8 atoms, 768 k-points): 71 s on 4 vCPUs (Intel Xeon).", "Together these used 20 vCPU-minutes."]}}